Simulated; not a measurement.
{"formula": "NiAu5", "space_group": "Amm2", "property": "magnetic ground state among collinear orders", "method": {"name": "r²SCAN", "program": "dft", "known_error": "On metals of V to Ni other than oxides and halides in our tests, it told rightly whether a magnet has a net moment or is an antiferromagnet in 82 of 96, made strong magnets' net moments 14% too large on average, and gave moments to 13 of 22 that have no magnetic order. Its competing phases and elements may have used any of our builds. Put on one zero, their energies agreed within 0.13 meV per atom in nine of ten, but about one magnetic run in fifty ended in another state."}, "notes": ["The moments are spins alone, and a site's is that within a sphere whose radius is about 0.4 of its atom's shortest bond.", "The values with spin–orbit coupling rest on a further run, with no atom moved and the spins started along c. All the others leave it out.", "Plain r²SCAN's moments in the antiferromagnetic metals that we tested were about right where the measured ones are large, but 1 to 2 μB too high where those are about 2 μB or less. Plain r²SCAN also gives moments, small or large, to many metals that have no magnetic order."], "caution": "Some of these results are doubtful; see the notes after them.", "structure": {"cell": {"a": 4.755, "b": 2.849, "c": 14.695}, "sites": [["Ni", "2a", 0, 0, 0], ["Au", "2a", 0, 0, 0.3425], ["Au", "2a", 0, 0, 0.6568], ["Au", "2b", 0.5, 0, 0.2221], ["Au", "2b", 0.5, 0, 0.552], ["Au", "2b", 0.5, 0, 0.8904]], "relaxed_in": "r²SCAN", "starting_structure": "a calculated one from the Alexandria database"}, "values": {"magnetic_order": "antiferromagnetic", "kind_of_order_is_decided_in_this_method": false, "net_moment_μB_per_formula_unit": 0.0, "site_moments_μB": {"Ni": [0.76, -0.76]}, "with_spin_orbit": {"sizes_of_spin_moments_μB": {"Ni": 0.72}}, "without_it_on_the_same_k_points": {"sizes_of_spin_moments_μB": {"Ni": 0.73}}, "list_of_orders": [{"order": "spins opposed in none of the Ni–Ni pairs at 2.88 Å, all at 4.73 Å and half at 7.45 Å", "energy_meV_per_magnetic_atom": -4.1}, {"order": "the ground state's order (spins opposed in none of the Ni–Ni pairs at 2.88 Å, all at 4.73 Å and 3/4 at 7.45 Å)", "energy_meV_per_magnetic_atom": -4.1}, {"order": "spins opposed in none of the Ni–Ni pairs at 2.88 Å, none at 4.73 Å and half at 7.45 Å", "energy_meV_per_magnetic_atom": -2.0}, {"order": "spins opposed in none of the Ni–Ni pairs at 2.88 Å, all at 4.73 Å and all at 7.45 Å", "energy_meV_per_magnetic_atom": -0.3}, {"order": "parallel spins", "energy_meV_per_magnetic_atom": 0}, {"order": "spins opposed in all of the Ni–Ni pairs at 2.88 Å, none at 4.73 Å and 1/4 at 7.45 Å", "energy_meV_per_magnetic_atom": 26}]}, "ground_state": {"method": "r²SCAN", "program": "dft", "energy_above_hull_meV_per_atom": 88}, "notes_on_the_results": {"notes": ["By their coarse meshes of k-points, the list's energies can be several meV off.", "Another structure of this formula, one from Alexandria in space group C2/m, lies 24 meV per atom below the crystal.", "The magnetic order is undecided, since the lowest states are too close to rank with confidence. One of them has a net moment of 0.7 μB per formula unit, and the values are for another. Spins are parallel out to 2.85 Å, and opposed in all of the Ni–Ni pairs at 4.76 Å and in all at 5.54 Å. The spins form (101) layers 2.3 Å apart, two up and two down.", "This is the lowest state found from 11 collinear starts. The list's distances and energies, per Ni, are from rougher runs with fewer k-points, on the structure relaxed from parallel spins. With the two compared states relaxed and with the full k-points, this state lies 4.0 meV per Ni below parallel spins. The order that is lowest in the list ends 1.2 meV per Ni above this one. The list leaves out further states, from +0.8 up."]}}